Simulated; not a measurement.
{"material": "amorphous Sc₀.₇Mg₀.₃O₁.₃₅ on SiGe₃", "family": "amorphous insulators on silicon, germanium and other cubic channels", "design": {"channel": "SiGe3", "host": "Sc", "guest": "Mg", "share": 0.3, "nitrogen": 0}, "what": "one periodic stack of amorphous Sc₀.₇Mg₀.₃O₁.₃₅ and SiGe₃(001), with two interfaces", "formula": "Mg17Sc40Ge64O93Si24", "method": "A stack is periodic, with two abrupt interfaces on SiGe₃(001), and has no native oxide, interlayer, hydrogen or fixed charge. The insulator has just enough extra anions to take the electrons of the faces' cut bonds. The channel is an unstrained, ordered cell of eight atoms, and not a random alloy. The insulator was melted and quenched between the faces by the learned potential PET-MAD, with every mass set to 25 u, under restraints that keep the channel whole, its back bonds free of anions, the anions apart and the film unpolarised. Then r²SCAN relaxed it for up to about eight steps at one k-point, with the channel's inner planes held, and lined up the two sides by the potentials at their atoms. The insulator's edges are medians over 6 cells of the glass alone, which PET-MAD quenched and r²SCAN relaxed. They are from PBE0 with 1/ε∞ of exact exchange, in one snapshot of PET-MAD's zero-point and 300 K vibrations. The channel's edges are HSE06's at r²SCAN's lattice, with the valence edge raised as spin–orbit coupling raises r²SCAN's. The code is our DFT code, but for the channel's lattice and spin–orbit shift and the glass's ε∞, which are VASP's.", "check_against_measurements": {"summary": "This method failed its check, against internal photoemission from one group on 12 channels and photoemission from seven groups on silicon. Between channels, a change in the insulator's conduction edge over the channel's valence edge was 0.68 eV off (root mean square), where 0.5 was allowed and predicting no change gives 0.70. A change of insulator was 0.69 eV off for electrons, against 0.64, and 0.87 for holes, against 0.92. Without silica, both were about twice as far off as predicting no change. Against internal photoemission, the conduction edges of insulators other than silica lay 0.5 eV too low on silicon, on average, and 0.5 eV too high on germanium. Barriers for holes were 0.7 eV too high on average, and Al₂O₃'s and HfO₂'s on silicon 0.9 to 2.3 eV too high. Nine of the alloy channels weren't compared, SiGe among them. The channel's gap, which the barrier for electrons subtracts, is unchecked, as are the density, the permittivity and the bonds.", "properties": {}}, "caveats": ["The potential feels no long-range field, and it sets where the ions near the interface end up, and so the interface's dipole. Melting eight pairs again in r²SCAN moved their mean barriers by up to 0.7 eV, and the standard errors leave that out.", "A stack has a gap if r²SCAN gives it over 0.3 eV at its one k-point. The others are averaged in, and the mean is unsound if they are the majority.", "By our own rule, a cell is partly crystallised if its cations' strongest Bragg peak is over half a perfect crystal's. Glassy ones have 0.15 to 0.4 of it, and some lie between.", "The hybrid's gaps of these glasses can miss those of real films by about 2 eV either way. Silica's is 9.9 eV against a measured 8.9 (Afanas'ev and Stesmans, 2000)."], "this_stack": {"electron_barrier_ev": 2.289, "hole_barrier_ev": 2.739, "r2scan_gap_at_one_k_point_ev": 1.072}, "mean_of_all_stacks": {"electron_barrier_ev": 2.431, "hole_barrier_ev": 2.596, "percent_with_a_gap": 90.0}, "partly_crystallised": false, "strongest_bragg_peak_of_the_cations": 0.288, "mean_atom_of_the_channel_faces": {"bonds_to_insulator_anions": 2.062, "bonds_to_insulator_cations": 0.188, "bonds_along_the_face": 0.0, "share_with_under_four_bonds": 0.0}, "largest_force_left_ev_angstrom": 0.141, "quench_ps": 14.4, "structure_from_learned_potential": {"lattice_angstrom": [[11.229, 0.0, 0.0], [0.0, 11.229, 0.0], [0.0, 0.0, 30.732]], "sites_fractional": [["Ge", 0.9863, 0.9975, 0.459], ["Ge", 0.2648, 0.2428, 0.4594], ["Ge", 0.01, 0.5275, 0.4639], ["Ge", 0.2812, 0.7778, 0.4575], ["Ge", 0.5201, 0.0026, 0.4559], ["Ge", 0.7384, 0.2463, 0.447], ["Ge", 0.475, 0.4807, 0.4634], ["Ge", 0.7744, 0.7771, 0.4598], ["Ge", 0.3815, 0.1181, 0.4101], ["Ge", 0.374, 0.623, 0.4134], ["Ge", 0.878, 0.1239, 0.4074], ["Ge", 0.8775, 0.6311, 0.4131], ["Si", 0.1254, 0.3788, 0.4182], ["Si", 0.1287, 0.8819, 0.4145], ["Si", 0.6219, 0.3917, 0.4109], ["Si", 0.6371, 0.8771, 0.4103], ["Si", 0.249, 0.9991, 0.3668], ["Si", 0.2466, 0.4973, 0.3688], ["Si", 0.7515, 0.9998, 0.3644], ["Si", 0.7517, 0.5064, 0.3671], ["Ge", 0.0076, 0.2574, 0.3676], ["Ge", 0.0059, 0.7557, 0.3676], ["Ge", 0.502, 0.2564, 0.3665], ["Ge", 0.5048, 0.7498, 0.3677], ["Ge", 0.1264, 0.1236, 0.3197], ["Ge", 0.3736, 0.3764, 0.3197], ["Ge", 0.1264, 0.6236, 0.3197], ["Ge", 0.3736, 0.8764, 0.3197], ["Ge", 0.6264, 0.1236, 0.3197], ["Ge", 0.8736, 0.3764, 0.3197], ["Ge", 0.6264, 0.6236, 0.3197], ["Ge", 0.8736, 0.8764, 0.3197], ["Ge", 0.0014, 0.9986, 0.273], ["Ge", 0.2486, 0.2514, 0.273], ["Ge", 0.0014, 0.4986, 0.273], ["Ge", 0.2486, 0.7514, 0.273], ["Ge", 0.5014, 0.9986, 0.273], ["Ge", 0.7486, 0.2514, 0.273], ["Ge", 0.5014, 0.4986, 0.273], ["Ge", 0.7486, 0.7514, 0.273], ["Ge", 0.3736, 0.1236, 0.2274], ["Ge", 0.3736, 0.6236, 0.2274], ["Ge", 0.8736, 0.1236, 0.2274], ["Ge", 0.8736, 0.6236, 0.2274], ["Si", 0.1264, 0.3764, 0.2273], ["Si", 0.1264, 0.8764, 0.2273], ["Si", 0.6264, 0.3764, 0.2273], ["Si", 0.6264, 0.8764, 0.2273], ["Si", 0.2486, 0.9986, 0.1827], ["Si", 0.2486, 0.4986, 0.1827], ["Si", 0.7486, 0.9986, 0.1827], ["Si", 0.7486, 0.4986, 0.1827], ["Ge", 0.0014, 0.2514, 0.1827], ["Ge", 0.0014, 0.7514, 0.1827], ["Ge", 0.5014, 0.2514, 0.1827], ["Ge", 0.5014, 0.7514, 0.1827], ["Ge", 0.1264, 0.1236, 0.137], ["Ge", 0.3736, 0.3764, 0.137], ["Ge", 0.1264, 0.6236, 0.137], ["Ge", 0.3736, 0.8764, 0.137], ["Ge", 0.6264, 0.1236, 0.137], ["Ge", 0.8736, 0.3764, 0.137], ["Ge", 0.6264, 0.6236, 0.137], ["Ge", 0.8736, 0.8764, 0.137], ["Ge", 0.0074, 0.9932, 0.0877], ["Ge", 0.257, 0.2505, 0.0875], ["Ge", 0.0032, 0.498, 0.0882], ["Ge", 0.2509, 0.7539, 0.0885], ["Ge", 0.5028, 0.9947, 0.0898], ["Ge", 0.7601, 0.2462, 0.0904], ["Ge", 0.503, 0.4959, 0.0895], ["Ge", 0.7556, 0.7509, 0.0901], ["Ge", 0.387, 0.119, 0.0408], ["Ge", 0.379, 0.6283, 0.0441], ["Ge", 0.8883, 0.1251, 0.0422], ["Ge", 0.8838, 0.6323, 0.0417], ["Si", 0.1414, 0.3868, 0.0425], ["Si", 0.1366, 0.8771, 0.0386], ["Si", 0.6417, 0.3755, 0.047], ["Si", 0.6347, 0.877, 0.0456], ["Si", 0.2428, 0.0218, 0.995], ["Si", 0.2561, 0.5175, 0.9959], ["Si", 0.7501, 0.0059, 0.0025], ["Si", 0.739, 0.5213, 0.0028], ["Ge", 0.0404, 0.2411, 0.9973], ["Ge", 0.041, 0.723, 0.9899], ["Ge", 0.5543, 0.2203, 0.0006], ["Ge", 0.529, 0.7336, 0.9982], ["O", 0.9719, 0.8735, 0.7514], ["O", 0.6955, 0.6258, 0.7323], ["Mg", 0.3372, 0.7282, 0.8319], ["Sc", 0.6248, 0.5829, 0.6698], ["Mg", 0.6271, 0.3559, 0.5991], ["O", 0.0166, 0.0676, 0.5087], ["O", 0.2378, 0.4423, 0.5603], ["Mg", 0.6132, 0.8719, 0.6813], ["O", 0.7847, 0.8882, 0.6931], ["Mg", 0.8588, 0.3532, 0.553], ["Sc", 0.6559, 0.1744, 0.9052], ["O", 0.605, 0.2527, 0.8473], ["Sc", 0.3675, 0.7606, 0.7221], ["O", 0.5508, 0.9784, 0.5139], ["Sc", 0.0176, 0.5104, 0.8168], ["O", 0.1609, 0.6117, 0.9724], ["O", 0.9038, 0.6233, 0.779], ["O", 0.6384, 0.6109, 0.8288], ["O", 0.4338, 0.4283, 0.7968], ["Mg", 0.687, 0.2007, 0.7898], ["O", 0.5099, 0.485, 0.7084], ["Mg", 0.7021, 0.2599, 0.6885], ["Sc", 0.4226, 0.6056, 0.5715], ["Sc", 0.5653, 0.8534, 0.7923], ["O", 0.0739, 0.4807, 0.8856], ["O", 0.3289, 0.0223, 0.8573], ["Mg", 0.8824, 0.022, 0.7201], ["O", 0.0214, 0.2845, 0.9408], ["Sc", 0.9253, 0.953, 0.5544], ["O", 0.7189, 0.7189, 0.5091], ["O", 0.2797, 0.704, 0.5994], ["O", 0.1433, 0.421, 0.7816], ["O", 0.3249, 0.5903, 0.8715], ["Sc", 0.9092, 0.4301, 0.912], ["O", 0.2326, 0.6357, 0.716], ["O", 0.5978, 0.953, 0.6225], ["O", 0.4967, 0.7704, 0.5703], ["Sc", 0.6538, 0.8678, 0.5613], ["O", 0.3744, 0.0948, 0.6808], ["O", 0.0147, 0.0055, 0.9173], ["O", 0.48, 0.5033, 0.5208], ["Mg", 0.3903, 0.4294, 0.6611], ["O", 0.8499, 0.519, 0.8585], ["Mg", 0.4031, 0.8896, 0.5307], ["Sc", 0.1181, 0.8825, 0.7081], ["O", 0.9948, 0.3912, 0.5972], ["O", 0.3815, 0.9022, 0.4654], ["Sc", 0.1617, 0.6455, 0.8937], ["O", 0.029, 0.7699, 0.6705], ["O", 0.6783, 0.4098, 0.7807], ["Sc", 0.0607, 0.8262, 0.8061], ["O", 0.7688, 0.4919, 0.5839], ["O", 0.8178, 0.4719, 0.9638], ["Sc", 0.1517, 0.4573, 0.7138], ["O", 0.3509, 0.9876, 0.5832], ["O", 0.4446, 0.7048, 0.7784], ["Sc", 0.0003, 0.223, 0.7913], ["Sc", 0.2525, 0.03, 0.7977], ["Sc", 0.7413, 0.0883, 0.6212], ["O", 0.1234, 0.1647, 0.6006], ["O", 0.9296, 0.4809, 0.5121], ["O", 0.0368, 0.2316, 0.8538], ["O", 0.7394, 0.8186, 0.7872], ["O", 0.5498, 0.2857, 0.9484], ["Sc", 0.8806, 0.873, 0.9118], ["Sc", 0.0026, 0.1437, 0.646], ["O", 0.3168, 0.3329, 0.7216], ["O", 0.2972, 0.7481, 0.5143], ["Mg", 0.4843, 0.0812, 0.732], ["O", 0.752, 0.4253, 0.6791], ["O", 0.9141, 0.3717, 0.7837], ["Mg", 0.1492, 0.3243, 0.8902], ["O", 0.3477, 0.2893, 0.6166], ["Sc", 0.2824, 0.3114, 0.7905], ["Sc", 0.5828, 0.6839, 0.8893], ["Sc", 0.6591, 0.1574, 0.5304], ["O", 0.9793, 0.5036, 0.6997], ["Sc", 0.6927, 0.4242, 0.8471], ["Mg", 0.5145, 0.4547, 0.9527], ["Sc", 0.9353, 0.1542, 0.8974], ["O", 0.5221, 0.2428, 0.5584], ["O", 0.5961, 0.2087, 0.6422], ["O", 0.9135, 0.8403, 0.8449], ["Mg", 0.1818, 0.0621, 0.5546], ["O", 0.0995, 0.8969, 0.557], ["O", 0.2901, 0.9708, 0.9491], ["Sc", 0.8387, 0.7482, 0.7302], ["O", 0.6162, 0.5908, 0.9833], ["Mg", 0.0733, 0.4949, 0.5514], ["Sc", 0.3948, 0.846, 0.623], ["Sc", 0.2277, 0.1779, 0.7035], ["Sc", 0.8262, 0.4776, 0.742], ["O", 0.8341, 0.1513, 0.6772], ["Sc", 0.1723, 0.9683, 0.8903], ["O", 0.796, 0.658, 0.655], ["O", 0.8853, 0.8827, 0.482], ["O", 0.7602, 0.2359, 0.5842], ["O", 0.627, 0.1385, 0.4635], ["O", 0.105, 0.6224, 0.4942], ["Sc", 0.4422, 0.138, 0.6214], ["O", 0.1093, 0.6655, 0.8302], ["O", 0.1079, 0.2867, 0.6775], ["Sc", 0.4271, 0.9192, 0.9042], ["O", 0.7753, 0.279, 0.5011], ["O", 0.0112, 0.6388, 0.5813], ["O", 0.1565, 0.1351, 0.9862], ["O", 0.5102, 0.5028, 0.6165], ["O", 0.6021, 0.2075, 0.7354], ["Sc", 0.5589, 0.5604, 0.7702], ["O", 0.6225, 0.0229, 0.808], ["O", 0.534, 0.052, 0.8989], ["Mg", 0.4924, 0.3384, 0.7436], ["O", 0.2208, 0.4894, 0.652], ["O", 0.0731, 0.049, 0.6953], ["Sc", 0.3685, 0.3299, 0.5441], ["O", 0.8035, 0.2945, 0.8945], ["O", 0.0091, 0.7459, 0.9338], ["O", 0.3792, 0.3528, 0.4733], ["O", 0.1039, 0.9868, 0.8296], ["O", 0.7508, 0.0191, 0.5552], ["O", 0.2951, 0.311, 0.858], ["O", 0.8142, 0.9179, 0.9697], ["O", 0.7405, 0.7535, 0.8924], ["O", 0.5083, 0.9083, 0.7332], ["Sc", 0.8042, 0.6891, 0.8333], ["O", 0.2603, 0.1945, 0.515], ["Sc", 0.8867, 0.4996, 0.6423], ["Mg", 0.4812, 0.1159, 0.8398], ["O", 0.7966, 0.0463, 0.8813], ["Sc", 0.1459, 0.7348, 0.5509], ["O", 0.4985, 0.7745, 0.9436], ["O", 0.269, 0.8362, 0.6718], ["O", 0.3421, 0.4549, 0.9612], ["O", 0.8538, 0.1103, 0.78], ["O", 0.3929, 0.1482, 0.783], ["Sc", 0.176, 0.6697, 0.6547], ["Mg", 0.8802, 0.8162, 0.6393], ["O", 0.4893, 0.8113, 0.8546], ["O", 0.1644, 0.1722, 0.768], ["O", 0.5008, 0.737, 0.6696], ["O", 0.6678, 0.1117, 0.9795], ["Sc", 0.8373, 0.6319, 0.5546], ["O", 0.8202, 0.8035, 0.5782], ["O", 0.2388, 0.809, 0.8814], ["Sc", 0.7975, 0.9741, 0.8195], ["Sc", 0.167, 0.3397, 0.615], ["Sc", 0.4095, 0.4436, 0.8609], ["O", 0.9139, 0.0014, 0.6174], ["O", 0.2323, 0.87, 0.7654], ["O", 0.5634, 0.4924, 0.8939]]}, "structure_after_r2scan": {"lattice_angstrom": [[11.229, 0.0, 0.0], [0.0, 11.229, 0.0], [0.0, 0.0, 30.732]], "sites_fractional": [["Ge", 0.9766, 0.9907, 0.4583], ["Ge", 0.2552, 0.2417, 0.4567], ["Ge", 0.9984, 0.5218, 0.4623], ["Ge", 0.2733, 0.7743, 0.4552], ["Ge", 0.5104, 0.999, 0.4545], ["Ge", 0.7302, 0.2399, 0.4468], ["Ge", 0.4653, 0.4748, 0.4623], ["Ge", 0.7647, 0.7737, 0.4571], ["Ge", 0.3751, 0.1174, 0.4095], ["Ge", 0.3691, 0.6199, 0.4128], ["Ge", 0.8721, 0.1208, 0.4076], ["Ge", 0.8713, 0.6288, 0.4117], ["Si", 0.117, 0.3758, 0.4175], ["Si", 0.1226, 0.8796, 0.414], ["Si", 0.6181, 0.3882, 0.4115], ["Si", 0.6298, 0.8767, 0.4094], ["Si", 0.2458, 0.9969, 0.3661], ["Si", 0.2429, 0.4944, 0.368], ["Si", 0.7479, 0.9973, 0.3637], ["Si", 0.7474, 0.5027, 0.3664], ["Ge", 0.003, 0.2532, 0.3667], ["Ge", 0.0023, 0.7535, 0.3668], ["Ge", 0.4989, 0.2544, 0.3662], ["Ge", 0.5017, 0.7467, 0.367], ["Ge", 0.1264, 0.1236, 0.3197], ["Ge", 0.3736, 0.3764, 0.3197], ["Ge", 0.1264, 0.6236, 0.3197], ["Ge", 0.3736, 0.8764, 0.3197], ["Ge", 0.6264, 0.1236, 0.3197], ["Ge", 0.8736, 0.3764, 0.3197], ["Ge", 0.6264, 0.6236, 0.3197], ["Ge", 0.8736, 0.8764, 0.3197], ["Ge", 0.0014, 0.9986, 0.273], ["Ge", 0.2486, 0.2514, 0.273], ["Ge", 0.0014, 0.4986, 0.273], ["Ge", 0.2486, 0.7514, 0.273], ["Ge", 0.5014, 0.9986, 0.273], ["Ge", 0.7486, 0.2514, 0.273], ["Ge", 0.5014, 0.4986, 0.273], ["Ge", 0.7486, 0.7514, 0.273], ["Ge", 0.3736, 0.1236, 0.2274], ["Ge", 0.3736, 0.6236, 0.2274], ["Ge", 0.8736, 0.1236, 0.2274], ["Ge", 0.8736, 0.6236, 0.2274], ["Si", 0.1264, 0.3764, 0.2273], ["Si", 0.1264, 0.8764, 0.2273], ["Si", 0.6264, 0.3764, 0.2273], ["Si", 0.6264, 0.8764, 0.2273], ["Si", 0.2486, 0.9986, 0.1827], ["Si", 0.2486, 0.4986, 0.1827], ["Si", 0.7486, 0.9986, 0.1827], ["Si", 0.7486, 0.4986, 0.1827], ["Ge", 0.0014, 0.2514, 0.1827], ["Ge", 0.0014, 0.7514, 0.1827], ["Ge", 0.5014, 0.2514, 0.1827], ["Ge", 0.5014, 0.7514, 0.1827], ["Ge", 0.1264, 0.1236, 0.137], ["Ge", 0.3736, 0.3764, 0.137], ["Ge", 0.1264, 0.6236, 0.137], ["Ge", 0.3736, 0.8764, 0.137], ["Ge", 0.6264, 0.1236, 0.137], ["Ge", 0.8736, 0.3764, 0.137], ["Ge", 0.6264, 0.6236, 0.137], ["Ge", 0.8736, 0.8764, 0.137], ["Ge", 0.0048, 0.9931, 0.0879], ["Ge", 0.255, 0.2491, 0.0876], ["Ge", 0.0006, 0.4982, 0.0885], ["Ge", 0.249, 0.7537, 0.089], ["Ge", 0.4997, 0.9943, 0.0901], ["Ge", 0.7585, 0.2454, 0.0907], ["Ge", 0.5011, 0.4957, 0.09], ["Ge", 0.7542, 0.7506, 0.0902], ["Ge", 0.379, 0.1141, 0.0401], ["Ge", 0.3721, 0.6237, 0.0445], ["Ge", 0.8791, 0.1189, 0.0417], ["Ge", 0.8767, 0.628, 0.0413], ["Si", 0.1332, 0.3815, 0.0425], ["Si", 0.1303, 0.8733, 0.0386], ["Si", 0.6356, 0.3713, 0.0473], ["Si", 0.6267, 0.8714, 0.0459], ["Si", 0.2308, 0.0183, 0.9944], ["Si", 0.2448, 0.514, 0.9972], ["Si", 0.7382, 0.9995, 0.0024], ["Si", 0.73, 0.5164, 0.0029], ["Ge", 0.0284, 0.236, 0.9978], ["Ge", 0.0306, 0.7198, 0.9899], ["Ge", 0.5448, 0.2164, 0.0014], ["Ge", 0.5196, 0.7275, 0.9984], ["O", 0.9467, 0.8596, 0.7475], ["O", 0.6716, 0.6102, 0.733], ["Mg", 0.3177, 0.7116, 0.8323], ["Sc", 0.6014, 0.5718, 0.6704], ["Mg", 0.6047, 0.3451, 0.5991], ["O", 0.0023, 0.0616, 0.5081], ["O", 0.2178, 0.4324, 0.5583], ["Mg", 0.5875, 0.8642, 0.6802], ["O", 0.7583, 0.879, 0.692], ["Mg", 0.8399, 0.3487, 0.5529], ["Sc", 0.6315, 0.1627, 0.9044], ["O", 0.5754, 0.2443, 0.8481], ["Sc", 0.342, 0.7512, 0.721], ["O", 0.536, 0.9742, 0.5128], ["Sc", 0.9999, 0.503, 0.8164], ["O", 0.1484, 0.607, 0.9737], ["O", 0.8838, 0.6153, 0.7783], ["O", 0.6158, 0.5956, 0.8284], ["O", 0.4138, 0.4129, 0.7966], ["Mg", 0.6549, 0.1928, 0.7895], ["O", 0.4855, 0.4721, 0.7076], ["Mg", 0.677, 0.2508, 0.6883], ["Sc", 0.4082, 0.5994, 0.5699], ["Sc", 0.5381, 0.8439, 0.7914], ["O", 0.0551, 0.4678, 0.8845], ["O", 0.3055, 0.0052, 0.8553], ["Mg", 0.8572, 0.0098, 0.7191], ["O", 0.0005, 0.2743, 0.9413], ["Sc", 0.9074, 0.9451, 0.5545], ["O", 0.7056, 0.7159, 0.5058], ["O", 0.2632, 0.6946, 0.5966], ["O", 0.1295, 0.4252, 0.781], ["O", 0.3052, 0.5717, 0.8703], ["Sc", 0.8898, 0.4192, 0.9105], ["O", 0.2071, 0.6279, 0.7135], ["O", 0.5751, 0.9465, 0.6216], ["O", 0.48, 0.7642, 0.5684], ["Sc", 0.6362, 0.8602, 0.5594], ["O", 0.348, 0.0886, 0.6795], ["O", 0.9944, 0.9925, 0.9159], ["O", 0.4671, 0.5013, 0.5191], ["Mg", 0.3671, 0.4197, 0.6584], ["O", 0.8305, 0.5081, 0.8574], ["Mg", 0.3868, 0.8881, 0.529], ["Sc", 0.0946, 0.8718, 0.7046], ["O", 0.9738, 0.3894, 0.5961], ["O", 0.3698, 0.9009, 0.4628], ["Sc", 0.1461, 0.6323, 0.894], ["O", 0.0091, 0.7597, 0.666], ["O", 0.6637, 0.3939, 0.7816], ["Sc", 0.0317, 0.812, 0.8027], ["O", 0.7522, 0.4918, 0.5827], ["O", 0.8044, 0.4678, 0.9628], ["Sc", 0.1302, 0.4514, 0.7127], ["O", 0.3327, 0.9811, 0.5819], ["O", 0.421, 0.692, 0.7773], ["Sc", 0.971, 0.2052, 0.792], ["Sc", 0.2259, 0.0177, 0.796], ["Sc", 0.718, 0.0795, 0.6209], ["O", 0.094, 0.1578, 0.5973], ["O", 0.9128, 0.4772, 0.5097], ["O", 0.0116, 0.2148, 0.8545], ["O", 0.7109, 0.8079, 0.7864], ["O", 0.5324, 0.2776, 0.9489], ["Sc", 0.86, 0.8598, 0.9104], ["Sc", 0.9787, 0.1356, 0.6451], ["O", 0.2878, 0.324, 0.721], ["O", 0.2836, 0.7463, 0.5121], ["Mg", 0.4562, 0.0706, 0.7307], ["O", 0.7285, 0.4162, 0.6777], ["O", 0.9024, 0.3613, 0.7826], ["Mg", 0.1265, 0.3089, 0.8893], ["O", 0.3254, 0.2794, 0.6138], ["Sc", 0.2555, 0.3035, 0.79], ["Sc", 0.5625, 0.6704, 0.8888], ["Sc", 0.6433, 0.1518, 0.5299], ["O", 0.9554, 0.4924, 0.6992], ["Sc", 0.6729, 0.4125, 0.8476], ["Mg", 0.5014, 0.4472, 0.9538], ["Sc", 0.9115, 0.1415, 0.8993], ["O", 0.5047, 0.2367, 0.5567], ["O", 0.5731, 0.1999, 0.6412], ["O", 0.887, 0.8304, 0.8429], ["Mg", 0.1572, 0.0586, 0.5512], ["O", 0.0806, 0.8899, 0.556], ["O", 0.2718, 0.9661, 0.9481], ["Sc", 0.8109, 0.7346, 0.7272], ["O", 0.6066, 0.5855, 0.9841], ["Mg", 0.0561, 0.4898, 0.5501], ["Sc", 0.374, 0.8366, 0.6212], ["Sc", 0.1995, 0.1683, 0.7034], ["Sc", 0.8071, 0.4655, 0.7421], ["O", 0.8096, 0.1415, 0.6767], ["Sc", 0.1522, 0.9513, 0.8894], ["O", 0.7759, 0.6519, 0.6589], ["O", 0.8753, 0.8762, 0.4806], ["O", 0.7409, 0.23, 0.5842], ["O", 0.6156, 0.1343, 0.4623], ["O", 0.0936, 0.6145, 0.493], ["Sc", 0.4187, 0.1273, 0.6204], ["O", 0.0906, 0.6601, 0.8313], ["O", 0.0841, 0.2758, 0.675], ["Sc", 0.4051, 0.9039, 0.9035], ["O", 0.7643, 0.27, 0.5013], ["O", 0.9956, 0.636, 0.5782], ["O", 0.1438, 0.1309, 0.9857], ["O", 0.4902, 0.4926, 0.6155], ["O", 0.5742, 0.1972, 0.7344], ["Sc", 0.5348, 0.5456, 0.7703], ["O", 0.5929, 0.0138, 0.8082], ["O", 0.5078, 0.0423, 0.8991], ["Mg", 0.4604, 0.325, 0.7413], ["O", 0.1983, 0.4799, 0.6501], ["O", 0.05, 0.0404, 0.6943], ["Sc", 0.3494, 0.3211, 0.5432], ["O", 0.7799, 0.285, 0.8941], ["O", 0.9933, 0.738, 0.9342], ["O", 0.3693, 0.3485, 0.4722], ["O", 0.0822, 0.966, 0.8288], ["O", 0.7328, 0.0117, 0.5548], ["O", 0.2729, 0.2951, 0.8575], ["O", 0.7966, 0.9124, 0.968], ["O", 0.7211, 0.7394, 0.8917], ["O", 0.4814, 0.8982, 0.732], ["Sc", 0.7797, 0.6777, 0.8314], ["O", 0.2454, 0.1883, 0.5116], ["Sc", 0.864, 0.4931, 0.642], ["Mg", 0.4512, 0.1065, 0.8399], ["O", 0.7724, 0.0362, 0.8812], ["Sc", 0.1312, 0.7292, 0.548], ["O", 0.4832, 0.764, 0.9441], ["O", 0.248, 0.8253, 0.6691], ["O", 0.3296, 0.4527, 0.9619], ["O", 0.8254, 0.0974, 0.7798], ["O", 0.3649, 0.1376, 0.7816], ["Sc", 0.1554, 0.6606, 0.651], ["Mg", 0.8568, 0.808, 0.6384], ["O", 0.4688, 0.7962, 0.8541], ["O", 0.1356, 0.1648, 0.7686], ["O", 0.4793, 0.7267, 0.6683], ["O", 0.6549, 0.1058, 0.9802], ["Sc", 0.8235, 0.6255, 0.5507], ["O", 0.7999, 0.7938, 0.5771], ["O", 0.2291, 0.7935, 0.8854], ["Sc", 0.7665, 0.9639, 0.8196], ["Sc", 0.1436, 0.3305, 0.613], ["Sc", 0.3917, 0.4245, 0.8612], ["O", 0.8911, 0.9906, 0.6174], ["O", 0.2078, 0.8624, 0.7613], ["O", 0.544, 0.4816, 0.8945]]}, "definitions": "The barrier for holes is the channel's valence edge less the insulator's, and that for electrons is the insulator's conduction edge less the channel's. By our own rule, the glass's valence edge passes over one filled level for every 20 anions, which in oxides usually puts it 0.2 to 0.7 eV under the highest, and with nitrogen can put it further. Its conduction edge passes over up to as many empty levels that are spread over fewer than ten atoms.", "run_times": ["r²SCAN and HSE06 on the channel's crystal in our DFT code (8 atoms): 227 s on 16 vCPUs (AMD EPYC).", "melt, quench and vibrations of the glass with PET-MAD, 6 runs (113 atoms): 2,331 to 2,720 s each on 4 vCPUs (AMD EPYC).", "r²SCAN relaxation of the glass in our DFT code, 6 runs (113 atoms): 90 to 636 s each on 16 vCPUs (AMD EPYC).", "levels of the glass in our DFT code, once with HSE06 and twice with dielectric-dependent PBE0, 6 runs (113 atoms): 336 to 521 s each on 16 vCPUs (AMD EPYC).", "melt and quench of the insulator on the channel with PET-MAD, 10 runs (238 atoms): 655 to 1,676 s each on 16 vCPUs (AMD EPYC, Intel Xeon).", "r²SCAN relaxation of the stack in our DFT code, 10 runs (238 atoms): 207 to 907 s each on 16 vCPUs (AMD EPYC, Intel Xeon)."]}